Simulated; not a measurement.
{"formula": "SrMgNi2In4", "space_group": "Amm2", "property": "electric field gradients and quadrupole couplings", "method": {"name": "r²SCAN", "program": "our DFT code", "known_error": "In our tests on 74 crystals, 83 quadrupole couplings of various elements lay typically 10% from the measured ones, and within 25% four times in five, though small ones can be far off."}, "notes": ["The gradients are for atoms at rest. Vzz is the tensor's principal value of largest size. A coupling is the size of eQVzz/h, for the isotope's tabulated quadrupole moment Q (Stone, IAEA, INDC(NDS)-0833, 2021). A site's number counts its element's sites in the structure's order.", "Spin–orbit coupling is left out, which can move the gradients at and beside In. In our tests it moved some heavy elements' by next to nothing, and Bi's in Bi₂Se₃ by over half."], "caution": "Some of these results are doubtful; see the notes after them.", "values": {"sites": {"Sr": {"Vzz_1e21_V_per_m2": 4.01, "asymmetry": 0.06, "isotope": "87Sr", "quadrupole_coupling_size_MHz": 29.6, "highest_NQR_line_MHz": 4.93}, "Mg": {"Vzz_1e21_V_per_m2": -1.27, "asymmetry": 0.68, "isotope": "25Mg", "quadrupole_coupling_size_MHz": 6.12, "highest_NQR_line_MHz": 1.71}, "Ni1": {"Vzz_1e21_V_per_m2": 2.55, "asymmetry": 0.45, "isotope": "61Ni", "quadrupole_coupling_size_MHz": 10.0, "highest_NQR_line_MHz": 5.17}, "Ni2": {"Vzz_1e21_V_per_m2": -1.45, "asymmetry": 0.65, "isotope": "61Ni", "quadrupole_coupling_size_MHz": 5.67, "highest_NQR_line_MHz": 3.03}, "In1": {"Vzz_1e21_V_per_m2": 6.09, "asymmetry": 0.9, "Vzz_axis": "at 79° to its shortest bond (to Ni)", "isotope": "115In", "quadrupole_coupling_size_MHz": 114, "highest_NQR_line_MHz": 17.6}, "In2": {"Vzz_1e21_V_per_m2": 11.5, "asymmetry": 0.2, "Vzz_axis": "at 79° to its shortest bond (to Ni)", "isotope": "115In", "quadrupole_coupling_size_MHz": 215, "highest_NQR_line_MHz": 35.7}}}, "structure": {"cell": {"a": 7.612, "b": 4.341, "c": 10.202}, "sites": [["Sr", "2a", 0, 0, 0], ["Mg", "2b", 0.5, 0, 0.1183], ["Ni", "2a", 0, 0, 0.2808], ["Ni", "2b", 0.5, 0, 0.8483], ["In", "4c", 0.2094, 0, 0.708], ["In", "4c", 0.3101, 0, 0.4079]], "relaxed_in": "r²SCAN", "starting_structure": "a calculated one from the Open Quantum Materials Database"}, "ground_state": {"method": "r²SCAN", "program": "our DFT code", "energy_above_hull_meV_per_atom": 93, "magnetic_order": "none"}, "notes_on_the_results": {"notes": ["By Löwdin's projections, In1's p orbital along the axis of Vzz holds 0.74 electrons, and the two across it 0.80 each on average; In2's p orbital along the axis of Vzz holds 0.75 electrons, and the two across it 0.84 each on average. These counts move charge from anions to cations, so they compare only between sites with like neighbours, and to about 0.03 electron. In our tests an imbalance of under 0.2 electron followed the gradient poorly.", "The gradient at Ni1 and Ni2 is less sure than the known error says. In our repeats of gradients over 0.3 × 10²¹ V/m² that passed our other checks, our DFT code's and VASP's sizes differed by over a quarter at 17 of 48 sites of Ni and 12 of 44 of Ir, against 4% of all others.", "At Sr, Mg, Ni1 and Ni2, a coarser mesh of k-points may change the gradient by up to a quarter, or by 0.04 × 10²¹ V/m² where it is small.", "Where the asymmetry is near 1, Vzz's sign and axis say little."]}, "run_times": {"this_property": ["Our DFT code, r²SCAN single point with electric field gradients, 2 runs (8 atoms): 28 s (1,344 k-points) and 43 s (2,304 k-points) on 16 vCPUs (AMD EPYC).", "Our DFT code, r²SCAN single point (8 atoms, 540 k-points): 52 s on 4 vCPUs (AMD EPYC).", "Together these used 22 vCPU-minutes."]}}